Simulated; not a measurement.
{"formula": "LiThPdIn", "space_group": "F-43m", "property": "effective masses", "method": {"name": "r²SCAN without spin–orbit coupling or phonons, as the bare bands' conductivity masses, averaged over each edge's carriers at 300 K", "program": "The DFT code and BoltzTraP2 26.3.1", "known_error": "We have no test on the bands of thorium, whose masses depend strongly on the functional."}, "notes": ["The distance to the next band is the least at one k-point, among the states within 0.1 eV of the edge.", "Spin–orbit coupling splits a degenerate valence top, and in our tests on nine cubic crystals made the holes' density-of-states mass 1.8 times lighter.", "In reality an actinide's 5f bands are much changed by spin–orbit coupling and by correlation, which are left out, so the figures for any edge that is made of them are only a rough guide.", "Coordinates of k are in the reciprocal axes of the conventional cell.", "The remaining notes are on the crystal's structure and ground state.", "The ground state's two gaps alone don't show whether spin–orbit coupling has inverted the bands.", "In an intermetallic compound, boride, carbide or silicide of a transition metal, the gap in r²SCAN can be too wide as well as too narrow.", "With spin–orbit coupling a gap in r²SCAN is usually too narrow, unless the bands are inverted, so it needn't be nearer the real one than the gap without."], "caution": "Some of these results are doubtful; see the notes after them.", "structure": {"cell": {"a": 6.919}, "sites": [["Li", "4a", 0, 0, 0], ["Th", "4c", 0.25, 0.25, 0.25], ["Pd", "4b", 0.5, 0.5, 0.5], ["In", "4d", 0.75, 0.75, 0.75]], "relaxed_in": "r²SCAN", "starting_structure": "a calculated one from the Alexandria database"}, "values": {"electron_mass_mₑ": 0.42, "electron_density_of_states_mass_mₑ": 1.9, "effective_density_of_conduction_states_at_300_K_per_cm3": 6.5e+19, "conduction_bottom_at": "near k = (0.61, 0, 0)", "distance_to_the_next_conduction_band_eV": 1.55, "hole_mass_mₑ": 0.69, "hole_density_of_states_mass_mₑ": 2.7, "effective_density_of_valence_states_at_300_K_per_cm3": 1.1e+20, "valence_top_at": "X", "distance_to_the_next_valence_band_eV": 0.0}, "ground_state": {"method": "r²SCAN", "program": "dft", "energy_above_hull_meV_per_atom": 52, "magnetic_order": "none"}, "notes_on_the_results": {"notes": ["Spin–orbit coupling, which is left out, takes much of HSE06's gap, so the real masses may be far from these, and even several times lighter.", "Two bands meet at the valence top, to within 5 meV.", "Spin–orbit coupling may invert these bands, which would make these masses false."]}, "run_times": {"this_property": ["r²SCAN single point with band energies, 7 runs (4 atoms, 7×7×7 k-mesh): from 11 s (bands at 35 k-points) to 27 s (bands at 320 k-points) on 4 vCPUs (Intel Xeon), summing to 2.2 min.", "BoltzTraP2, band interpolation and Boltzmann transport (4 atoms, 4 bands, 676 irreducible k-points): 36 s on 4 vCPUs (AMD EPYC).", "Together these used 11 vCPU-minutes."]}}